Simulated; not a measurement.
{"formula": "La12Co6In", "space_group": "Im-3", "property": "plasma frequency and Fermi velocity", "method": {"name": "r²SCAN", "program": "The DFT code and BoltzTraP2 26.3.1", "known_error": "In our tests on 28 metals, its plasma frequencies missed the measured ones by 13% in the median and were mostly too high, most of all in the magnets Fe and FeSn, at 1.7 and 2.6 times the measured."}, "notes": ["BoltzTraP2 interpolated the bands from 1245 irreducible k-points. The sums over the Fermi surface are at 300 K, without spin–orbit coupling, averaged over magnetic domains. The plasma frequency is Drude's, unscreened. All electrons are taken to have one mean free path λ, which isn't calculated. Correlations that make electrons heavier are left out.", "These are the figures of the magnetic order that is given, and can change much with that order.", "The remaining notes are on the crystal's structure and ground state.", "r²SCAN puts the magnetic metals Cr, Fe and Co too low in energy beside many of their compounds, so one that has been made can seem unstable, most of all where that element is among its competing phases.", "r²SCAN can give a metal moments that are too large, or that the real one lacks, and can choose the wrong order."], "caution": "The crystal's structure or ground state is in some doubt; see the notes after the results.", "values": {"plasma_frequency_eV": 1.71, "rms_fermi_velocity_1e5_m_per_s": 1.9, "resistivity_times_mean_free_path_1e-16_ohm_m2": 35.5, "spin_polarisation_of_current_percent": 5}, "structure": {"cell": {"a": 10.198}, "sites": [["La", "24g", 0, 0.1913, 0.31], ["Co", "12e", 0.1106, 0, 0.5], ["In", "2a", 0, 0, 0]], "relaxed_in": "r²SCAN", "starting_structure": "a calculated one from the Materials Project"}, "ground_state": {"method": "r²SCAN", "program": "dft", "energy_above_hull_meV_per_atom": 54, "magnetic_order": "ferrimagnetic", "kind_of_order_is_decided_in_this_method": false}, "notes_on_the_results": {"notes": ["The mean plasma frequency is 1.24 eV for the majority spin and 1.18 eV for the minority spin, which add in squares. In these sums the two spins have 0.40 and 0.47 states per eV and atom, with root-mean-square velocities of 2.03 and 1.78 × 10⁵ m/s. With one relaxation time, the current's spin polarisation is 5%, in favour of the majority spin.", "The remaining notes are on the crystal's structure and ground state.", "The magnetic order is undecided, since the lowest states are too close to rank with confidence.", "A non-collinear magnetic order, of which none was calculated, is likely to be lower."]}, "run_times": {"this_property": ["r²SCAN single point with band energies, 13 runs (19 atoms, 6×6×6 k-mesh, spin-polarised): from 61 s (bands at 46 k-points) to 4.9 min (bands at 320 k-points) on 16 vCPUs, summing to 29 min.", "BoltzTraP2, band interpolation and Boltzmann transport, 5 runs (19 atoms): from 5 s (24 bands, 46 irreducible k-points) to 16 s (25 bands, 1,245 irreducible k-points) on 4 vCPUs (Intel Xeon), summing to 38 s.", "Together these used 7.8 vCPU-hours."]}}